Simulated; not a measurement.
{"material": "amorphous Mg₂Ta₂O₇ on SiGe", "family": "amorphous insulators on silicon, germanium and other cubic channels", "design": {"channel": "SiGe", "host": "Mg", "guest": "Ta", "share": 0.5, "nitrogen": 0}, "what": "band alignment of amorphous Mg₂Ta₂O₇ and SiGe(001), as the mean of 10 stacks", "method": "A stack is periodic, with two abrupt interfaces on SiGe(001), and has no native oxide, interlayer, hydrogen or fixed charge. The insulator has just enough extra anions to take the electrons of the faces' cut bonds. The channel is an unstrained, ordered cell of eight atoms, and not a random alloy. The insulator was melted and quenched between the faces by the learned potential PET-MAD, with every mass set to 25 u, under restraints that keep the channel whole, its back bonds free of anions, the anions apart and the film unpolarised. Then r²SCAN relaxed it for up to about eight steps at one k-point, with the channel's inner planes held, and lined up the two sides by the potentials at their atoms. The insulator's edges are medians over 6 cells of the glass alone, which PET-MAD quenched and r²SCAN relaxed. They are from PBE0 with 1/ε∞ of exact exchange, in one snapshot of PET-MAD's zero-point and 300 K vibrations. The channel's edges are HSE06's at r²SCAN's lattice, with the valence edge raised as spin–orbit coupling raises r²SCAN's. The code is our DFT code, but for the channel's lattice and spin–orbit shift and the glass's ε∞, which are VASP's. The optical permittivity is from r²SCAN in VASP.", "check_against_measurements": {"summary": "This method failed its check, against internal photoemission from one group on 12 channels and photoemission from seven groups on silicon. Between channels, a change in the insulator's conduction edge over the channel's valence edge was 0.68 eV off (root mean square), where 0.5 was allowed and predicting no change gives 0.70. A change of insulator was 0.69 eV off for electrons, against 0.64, and 0.87 for holes, against 0.92. Without silica, both were about twice as far off as predicting no change. Against internal photoemission, the conduction edges of insulators other than silica lay 0.5 eV too low on silicon, on average, and 0.5 eV too high on germanium. Barriers for holes were 0.7 eV too high on average, and Al₂O₃'s and HfO₂'s on silicon 0.9 to 2.3 eV too high. Nine of the alloy channels weren't compared, SiGe among them. The channel's gap, which the barrier for electrons subtracts, is unchecked, as are the density, the permittivity and the bonds.", "properties": {}}, "caveats": ["The potential feels no long-range field, and it sets where the ions near the interface end up, and so the interface's dipole. Melting eight pairs again in r²SCAN moved their mean barriers by up to 0.7 eV, and the standard errors leave that out.", "A stack has a gap if r²SCAN gives it over 0.3 eV at its one k-point. The others are averaged in, and the mean is unsound if they are the majority.", "By our own rule, a cell is partly crystallised if its cations' strongest Bragg peak is over half a perfect crystal's. Glassy ones have 0.15 to 0.4 of it, and some lie between.", "The hybrid's gaps of these glasses can miss those of real films by about 2 eV either way. Silica's is 9.9 eV against a measured 8.9 (Afanas'ev and Stesmans, 2000)."], "percent_of_stacks_with_a_gap": 100.0, "channel_gap_ev": 0.881, "values": {"electron_barrier_ev": 1.897, "hole_barrier_ev": 3.516, "insulator_gap_ev": 6.293, "density_g_cm3": 5.993, "optical_permittivity": 3.487}, "standard_errors_of_sampling": {"electron_barrier_ev": 0.145, "hole_barrier_ev": 0.145, "insulator_gap_ev": 0.08, "density_g_cm3": 0.041, "optical_permittivity": 0.016}, "standard_deviation_between_stacks_ev": 0.43, "with_the_glass_edges_from": {"r2scan": {"electron_barrier_ev": 1.101, "hole_barrier_ev": 2.301}, "hse06": {"electron_barrier_ev": 1.485, "hole_barrier_ev": 3.019}, "dielectric_dependent_pbe0_at_rest": {"electron_barrier_ev": 1.978, "hole_barrier_ev": 3.651}}, "partly_crystallised_but_counted_with_the_rest": {"stacks": "0 of 10", "cells_of_the_glass": "0 of 6"}, "definitions": "The barrier for holes is the channel's valence edge less the insulator's, and that for electrons is the insulator's conduction edge less the channel's. By our own rule, the glass's valence edge passes over one filled level for every 20 anions, which in oxides usually puts it 0.2 to 0.7 eV under the highest, and with nitrogen can put it further. Its conduction edge passes over up to as many empty levels that are spread over fewer than ten atoms.", "run_times": ["r²SCAN and HSE06 on the channel's crystal in our DFT code (8 atoms): 40 s on 16 vCPUs (AMD EPYC).", "melt, quench and vibrations of the glass with PET-MAD, 6 runs (110 atoms): 1,496 to 3,610 s each on 4 vCPUs (AMD EPYC).", "r²SCAN relaxation of the glass in our DFT code, 6 runs (110 atoms): 138 to 618 s each on 16 vCPUs (AMD EPYC, Intel Xeon).", "levels of the glass in our DFT code, once with HSE06 and twice with dielectric-dependent PBE0, 6 runs (110 atoms): 251 to 332 s each on 16 vCPUs (AMD EPYC).", "melt and quench of the insulator on the channel with PET-MAD, 10 runs (225 atoms): 567 to 3,404 s each on 16 vCPUs (AMD EPYC, Intel Xeon).", "r²SCAN relaxation of the stack in our DFT code, 10 runs (225 atoms): 135 to 508 s each on 16 vCPUs (AMD EPYC, Intel Xeon)."]}